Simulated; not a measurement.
{"formula": "La2Ru3Zn", "space_group": "R-3m", "property": "relaxed structure and formation energy", "method": {"name": "r²SCAN", "program": "dft", "known_error": "On alloys and other crystals with few anions or none in our tests, it missed measured formation enthalpies by 0.05 eV per atom and volumes by 1.5% on average. Its competing phases and elements may have used any of our builds. Put on one zero, their energies agreed within 0.13 meV per atom in nine of ten, but about one magnetic run in fifty ended in another state."}, "notes": ["A learned potential took the relaxation's first steps, and DFT finished it. No distortion of lower symmetry was looked for, except any that an order of spins or orbitals brings, so the crystal may be unstable against one.", "The hull is built from a list of measured and predicted phases of these elements, in the same method. Most of those were relaxed by a learned potential and then loosely by DFT, which in a few left the potential's cell as it was.", "In our tests the cohesive energies of 22 transition metals missed by 0.4 eV per atom on average, and a compound carries its elements' errors in proportion.", "The states at the Fermi level are averaged over about 0.1 eV.", "The formation energy is relative to double hcp La, hcp Ru and hcp Zn.", "Our list of phases has no other structure of this formula, so none was compared.", "The calculation leaves out spin–orbit coupling, which is strong on Ru, and can change or remove the moments, and with them the order and any gap.", "r²SCAN can give a metal moments that are too large, or that the real one lacks, and can choose the wrong order."], "caution": "Some of these results are doubtful; see the notes after them.", "structure": {"cell": {"a": 5.471, "c": 13.18}, "sites": [["La", "6c", 0, 0, 0.3776], ["Ru", "9d", 0.5, 0, 0.5], ["Zn", "3a", 0, 0, 0]], "relaxed_in": "r²SCAN", "before_relaxation": {"source": "a calculated one from the Alexandria database", "space_group": "R-3m", "cell": {"a": 5.505, "c": 13.188}, "sites": [["La", "6c", 0, 0, 0.3777], ["Ru", "9d", 0.5, 0, 0.5], ["Zn", "3a", 0, 0, 0]]}}, "values": {"formation_energy_eV_per_atom": -0.232, "energy_above_hull_meV_per_atom": 44, "cohesive_energy_eV_per_atom": 4.94, "band_gap_eV": 0.0, "states_at_fermi_level_per_eV_per_atom": 0.53, "unenhanced_sommerfeld_coefficient_mJ_per_K2_per_mol_of_atoms": 1.25, "density_g_per_cm3": 9.43, "volume_Å3_per_atom": 18.98, "magnetic_order": "antiferromagnetic", "kind_of_order_is_decided_in_this_method": false, "net_moment_μB_per_formula_unit": 0.0, "dimensions_of_bonding": 3, "is_polar": false, "nearest_neighbours_Å": {"Ru–Zn": 2.71, "La–Ru": 3.18}, "neighbours": {"La": "9 Ru (6 at 3.18 and 3 at 3.20 Å), 3 Zn at 3.21 Å and 4 La (1 at 3.23 and 3 at 3.37 Å)", "Ru": "2 Zn at 2.71 Å, 4 Ru at 2.74 Å and 6 La (4 at 3.18 and 2 at 3.20 Å) [icosahedron]", "Zn": "6 Ru at 2.71 Å and 6 La at 3.21 Å [icosahedron]"}, "lowest_mixture_of_other_formulas": [{"formula": "La5Ru3Zn2", "space_group": "I2_13", "share_of_atoms": 0.625, "formation_energy_eV_per_atom": -0.392, "structure_is_by_analogy": true}, {"formula": "Ru", "share_of_atoms": 0.292}, {"formula": "LaRuZn2", "space_group": "Pnma", "share_of_atoms": 0.083, "formation_energy_eV_per_atom": -0.367, "structure_is_by_analogy": true}], "energy_above_that_mixture_meV_per_atom": 44}, "notes_on_the_results": {"notes": ["The magnetic order is undecided, since the lowest states are too close to rank with confidence."]}, "run_times": {"relaxation_and_ground_state": ["The learned potential PET-MAD, first guess at the structure, which DFT may not use (6 atoms): 14 s on 4 vCPUs (Intel Xeon).", "r²SCAN single point, 9 runs: from 6 s (6 atoms, 432 k-points, light settings) to 36 s (6 atoms, 1,024 k-points, spin-polarised) on 4 vCPUs (AMD EPYC), summing to 2.4 min.", "r²SCAN single point, 6 runs (12 atoms, spin-polarised): from 14 s (512 k-points) to 29 s (256 k-points, light settings) on 16 vCPUs (AMD EPYC), summing to 1.9 min.", "r²SCAN relaxation (6 atoms, 7×7×7 k-mesh, spin-polarised, 5 steps): 10 s on 16 vCPUs (AMD EPYC).", "r²SCAN single point with band energies (12 atoms, 512 k-points, bands at 98 k-points, spin-polarised): 33 s on 16 vCPUs (AMD EPYC).", "Together these used 52 vCPU-minutes."]}}